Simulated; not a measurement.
{"formula": "MgHf3Ru4", "space_group": "P4/mmm", "property": "Mössbauer parameters", "of": {"nucleus": "99Ru"}, "method": {"name": "r²SCAN", "program": "dft", "known_error": "In our tests its isomer shifts missed 11 measured ones by 0.06 mm/s on average, of a range of 1.9."}, "notes": ["The parameters are for atoms at rest. Velocities are for the γ ray of 89.4 keV. The coupling is eQVzz, for the excited level's tabulated quadrupole moment Q of +231 mb (Stone, IAEA, INDC(NDS)-0833, 2021). A site's number counts its element's sites in the structure's order.", "The isomer shift is against Ru metal, from the density at the nucleus by a straight line that is fitted to the measured shifts of 11 sites. Four of those are complex ions, which we calculated in salts of our own choice. We haven't compared this nucleus's calculated couplings with measured ones.", "Spin–orbit coupling is left out, which can move the gradients at and beside Hf. In our tests it moved some heavy elements' by next to nothing, and Bi's in Bi₂Se₃ by over half."], "structure": {"cell": {"a": 3.216, "c": 12.689}, "sites": [["Mg", "1a", 0, 0, 0], ["Hf", "1b", 0, 0, 0.5], ["Hf", "2g", 0, 0, 0.2418], ["Ru", "2h", 0.5, 0.5, 0.1258], ["Ru", "2h", 0.5, 0.5, 0.3747]], "relaxed_in": "r²SCAN", "starting_structure": "a calculated one from the Alexandria database"}, "values": {"sites": {"Ru1": {"isomer_shift_mm_per_s": -0.25, "quadrupole_coupling_mm_per_s": 0}, "Ru2": {"isomer_shift_mm_per_s": -0.1, "quadrupole_coupling_mm_per_s": 0.05, "Vzz_1e21_V_per_m2": 0.69, "asymmetry": 0, "Vzz_axis": "along c"}}, "mean_isomer_shift_mm_per_s": -0.17}, "ground_state": {"method": "r²SCAN", "program": "dft", "energy_above_hull_meV_per_atom": 36, "magnetic_order": "none"}, "notes_on_the_results": {"notes": ["By Löwdin's projections, Ru1's d orbitals hold 7.67 electrons; Ru2's d orbitals hold 7.44 electrons, and dxy + dx²−y² − (dxz + dyz)/2 − dz² is 0.00, with z along the axis of Vzz. These counts move charge from anions to cations, so they compare only between sites with like neighbours, and to about 0.03 electron. A positive imbalance makes Vzz more positive, but uneven p orbitals, which aren't counted, often outweigh it."]}, "run_times": {"this_property": ["r²SCAN single point with electric field gradients (8 atoms, 3,240 k-points): 23 s on 16 vCPUs (AMD EPYC).", "r²SCAN single point with electric field gradients (8 atoms, 1,452 k-points): 40 s on 4 vCPUs (AMD EPYC).", "r²SCAN single point (8 atoms, 676 k-points): 35 s on 4 vCPUs (AMD EPYC).", "Together these used 11 vCPU-minutes."]}}